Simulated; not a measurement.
{"property": "core-level binding energies and their shifts (XPS)", "surface": "β-Si₃N₄(0001) with 6.0 Si–H and 6.0 NH per nm²", "species": "O (oxygen atom), after a reaction on the surface. It has become OH (with H from the slab, bonded to the surface's Si). Within the slab 1 Si–H bond opened.", "structure_from": "r²SCAN+rVV10 in our DFT code relaxed it, after a search with a learned potential. That search was for the whole adsorbate and met this product on the way, so other products may lie lower, and the barrier to it wasn't calculated. In that functional it lies at -6.53 eV from the clean slab and the free adsorbate.", "series": ["Core levels of the products of the adsorption of single atoms on β-Si₃N₄(0001) with 6.0 Si–H and 6.0 NH per nm², changing the element", "Core levels of the products of the adsorption of OHx on β-Si₃N₄(0001) with 6.0 Si–H and 6.0 NH per nm², changing the number of H", "Core levels of the products of the adsorption of O on β-Si₃N₄(0001), changing how the surface is ended"], "slab": "The slab was cut from the bulk crystal, with five atomic planes. Its lowest layers are held at the bulk's places, and their cut bonds are capped with H. Its top was annealed with the learned potential PET-MAD-S 1.6, and r²SCAN+rVV10 then chose among several forms. Here its cell has 45 Si, 60 N, 36 H and O in all, on 1.50 nm², which makes 0.67 of the added species per nm². The crystal's own narrow channels run straight through the slab, to its held back.", "definition": "A binding energy is the energy that takes one electron out of that atom's core shell, with the other electrons relaxed and the nuclei held, as in the main line of an X-ray photoelectron spectrum (XPS). It counts from the clean face's vacuum level, with the substrate's own lines held where they are on the clean face, as spectra are aligned in practice. A measured spectrum counts from the sample's Fermi level, and so lies several eV lower, so it's the distances between the lines here, the substrate's included, that compare with one. A shift is this line less the other, so that a positive one is a higher binding energy. Its initial-state part is the change in the depth of the shell's Kohn–Sham level without a hole, and its final-state part is the rest, which is negative where the hole is better screened. Satellites, multiplets and vibrations are left out.", "method": "Plane-wave PAW DFT in VASP 6.6.1, in r²SCAN, HSE06 and PBEsol, all on that one structure, with a cutoff of 450 eV, real-space projectors, Gaussian smearing of 0.05 eV, the Γ point, and the Coulomb kernel cut off across the vacuum. The PAW files are Si_GW, N_GW, H and O. Each energy is the difference of two self-consistent total energies, with and without the hole (ΔSCF). The hole is spherical and has no spin, and the rest of the core is frozen. The runs have no spin. The electron leaves the slab. Our own classical correction turns the thin slab, with a hole in every cell, into a thick solid with one hole. It treats the hole as a charge in a layered dielectric (after Komsa and Pasquarello, Phys. Rev. Lett. 110, 095505, 2013), whose permittivity is the slab's own answer to a field in r²SCAN. With a hole the bands' fillings are held, with few or no empty bands, so VASP's warnings of too few bands and of their order are expected. The energy is minimised until a step gains under 3 meV, or for at most 16 steps (twice, if those still gain over 30), in PBEsol from the ground state's orbitals, and then in each other functional from the last one's. That aims at the state which grows out of the ground state, though where the hole pulls an empty level down, electrons can drift into it. Charges are Bader's, from critic2, and count the hole's own. They're only a rough guide to a shift, since a hole makes its atom's basin swell, and the border between two atoms of one element moves easily. So a species' gain of Bader electrons overstates what the hole draws from the slab, most of all where its atom is bonded to the surface. A bond here is a distance within about 0.4 Å of the sum of two covalent radii.", "scale": "The calculation gives only differences, so each functional is made to match one measured line of each element, which no shift depends on: O 1s at 539.9 eV in H2O gas (as given by Ozaki et al., 2016); Si 2p3/2 at 107.1 eV in SiH4 gas (our estimate from the 107.3 eV that Ozaki et al., 2016 give for Si 2p, which we take for the doublet's centre); N 1s at 405.52 eV in NH3 gas (as given by Jana and Herbert, 2023).", "known_errors": "Our lab check was on OH, water and small molecules on oxides, half of them on TiO₂. r²SCAN missed 14 measured shifts between two lines of one element in one sample by 0.30 eV on average, or 11% of their mean size (HSE06 by 0.31 eV and PBEsol by 0.29 eV), and by 1.1 at most, and had the right sign in 14 of the 14 of 0.2 eV or more. It missed 4 distances between lines of unlike elements by 0.34 eV on average, or 0.16% (HSE06 by 0.26 eV and PBEsol by 0.53 eV), and by 0.5 at most. That met our own marks. It had no case like this one, with such a species on this sort of substrate, so these values' errors may be larger. On the molecules by which we chose the PAW files, r²SCAN's shifts differed on average from those of all-electron PySCF, whose whole core relaxes, by 0.03 eV for O (2%; 8 molecules; 0.05 eV in the final-state part alone), 0.18 eV for Si (7%; 6 molecules; 0.11 eV in the final-state part alone) and 0.04 eV for N (1%; 8 molecules; 0.02 eV in the final-state part alone). In tests on a few insulators and semiconductors, a line moved by 0.03 eV on average and 0.16 at most with the holes twice as far apart, at the same coverage (21 holes, in PBEsol); by 0.03 eV on average and 0.10 at most with a thicker slab (9 holes, in PBEsol); by 0.01 eV on average and 0.08 at most with a finer k-mesh (15 holes, in PBEsol); by 0.03 eV on average and 0.13 at most with a cutoff of 600 eV and exact projectors (9 holes, in r²SCAN). Between our thin slabs of one compound, the distance of the substrate's own lines from each other varies by up to about 0.4 eV (0.7 in SrTiO₃). No shift of a surface species from a free molecule was checked against measurements, and such a one also has the error of the face's vacuum level. The lines are for this coverage, and include the field of the species in the other cells. In three PBEsol tests outside metals, a quarter of the coverage moved a line by 0.14 to 0.37 eV, or 14 to 27% of the species' change to the vacuum level. A line also depends on its structure: bonds 0.02 Å shorter moved one molecule's Hf 4f by 0.22 eV.", "substrate": {"about": "Its own lines are of a hole on one atom near the clean slab's middle, which is only 3 Å under its outermost atoms, moved by their initial-state shifts to the mean of that element's atoms there.", "binding_energy_eV": {"Si 2p3/2": {"r²SCAN": 105.62, "HSE06": 105.61, "PBEsol": 105.51}, "N 1s": {"r²SCAN": 401.48, "HSE06": 401.49, "PBEsol": 401.62}}, "standard_deviation_of_those_atoms'_levels_in_r²SCAN_eV": {"Si": 0.02, "N": 0.11}, "electronic_permittivity_in_the_slab's_middle_in_r²SCAN": 4.1, "change_of_the_vacuum_level_from_the_clean_face's_in_r²SCAN_eV": 0.21}, "lines": [{"line": "O 1s", "atom": "O1", "which_is": "O in OH, bonded to H, and to Si of the surface", "atoms_like_it_with_itself": 1, "bond_lengths_ang": {"H": [0.97], "surface Si": [1.64]}, "hydrogen_bonds": ["donated to N, 2.01 Å from the H"], "height_over_the_clean_face's_outermost_heavy_atom_ang": 1.2, "binding_energy_eV": {"r²SCAN": 536.49, "HSE06": 536.43, "PBEsol": 536.47}, "shifts": [{"from": "free H2O's O bonded to 2 H", "eV": {"r²SCAN": -3.41, "HSE06": -3.47, "PBEsol": -3.43}, "initial-state_part_in_r²SCAN_eV": -0.69, "final-state_part_in_r²SCAN_eV": -2.72}], "in_r²SCAN": {"bader_charge_without_and_with_the_hole_e": [-1.48, -0.88], "species'_gain_of_bader_electrons_with_the_hole": 0.24, "correction_for_the_hole's_images_already_included_eV": 1.99}}, {"line": "Si 2p3/2", "atom": "Si2", "which_is": "surface Si bonded to 3 N, and to O of the species", "atoms_like_it_with_itself": 1, "bond_lengths_ang": {"N": [1.71, 1.72, 1.74], "species O": [1.64]}, "height_over_the_clean_face's_outermost_heavy_atom_ang": -0.1, "binding_energy_eV": {"r²SCAN": 105.84, "HSE06": 105.84, "PBEsol": 105.71}, "shifts": [{"from": "the substrate's own line", "eV": {"r²SCAN": 0.22, "HSE06": 0.23, "PBEsol": 0.21}, "initial-state_part_in_r²SCAN_eV": -0.14, "final-state_part_in_r²SCAN_eV": 0.36}], "in_r²SCAN": {"bader_charge_without_and_with_the_hole_e": [3.12, 3.17], "correction_for_the_hole's_images_already_included_eV": 1.88}}], "agreement_of_the_functionals": {"shifts_whose_sign_they_agree_on": 2, "shifts_whose_sign_they_disagree_on": 0, "their_mean_span": "0.04 eV, or 2% of the shifts' mean size"}, "clean_face's_top_atoms'_binding_energies_in_r²SCAN_eV": ["Si bonded to H and 3 N, 0.1 Å deep: 105.55", "Si bonded to 4 N, 1.6 Å deep: 105.75"], "structure": {"about": "In Å, with z along the outward normal. The atoms with lines are numbered, and the rest of the species and the slab's nearest atoms follow.", "cell_ang": [[13.158, 0.0, 0.0], [-6.579, 11.395, 0.0], [0.0, 0.0, 19.0]], "atoms": ["O1 0.00 0.00 0.00", "Si2 -0.48 -0.83 -1.32", "H 0.93 0.26 -0.09", "N 0.23 -2.39 -1.40", "N -2.17 -1.06 -1.19", "N 0.03 -0.06 -2.79", "N 2.06 1.34 -1.37", "H 1.72 2.02 -0.69", "H 0.21 -2.93 -0.54", "H -1.61 1.77 -0.60", "Si 1.05 1.34 -2.77", "Si -0.45 -0.86 -4.24", "Si -2.81 -2.66 -1.33", "Si -3.24 0.29 -1.33", "N -2.24 1.68 -1.39", "Si 0.71 -3.28 -2.78", "Si 3.78 1.14 -1.34", "H 4.23 0.34 -0.18", "N -2.17 -1.06 -4.23", "N 0.25 -2.45 -4.24", "H -2.36 -3.47 -0.17", "N -2.39 -3.47 -2.81"]}, "run_times": ["the ground state of a slab in VASP, in PBEsol and then r²SCAN and then HSE06, with its answer to a field (142 atoms): 994 s on 16 vCPUs (AMD EPYC).", "a core hole of a slab in VASP, in PBEsol and then r²SCAN and then HSE06, 2 runs (142 atoms): 633 to 649 s each on 16 vCPUs (AMD EPYC, Intel Xeon)."]}